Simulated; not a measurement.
{"formula": "Cr(O2)F4", "space_group": "P-1", "property": "band gap and magnetic moments under pressure", "method": {"name": "r²SCAN+rVV10, from cells of slightly less and more volume with the shape and atoms relaxed, at 0 K", "program": "dft", "known_error": "In our tests of r²SCAN on nine mostly stiff crystals without moments, the gap's dE/d ln V was on average 1.0 eV from the measured one and its dE/dP 7 meV per GPa, though a soft crystal's error per GPa can be many times that, and those tests say nothing of a magnet's slopes."}, "notes": ["Its molecules, chains or layers are only weakly bound to one another, so the modulus, and any slope per GPa, is rough.", "The remaining notes are on the crystal's structure and ground state.", "Without a U, the gap in r²SCAN+rVV10 of a compound with moments on an open d shell can be several times too narrow.", "r²SCAN+rVV10 can choose the wrong magnetic order, or give one to a crystal that really has none."], "caution": "Some of these results are doubtful; see the notes after them.", "structure": {"cell": {"a": 2.933, "b": 4.375, "c": 7.391, "alpha": 105.82, "beta": 92.81, "gamma": 91.88}, "sites": [["Cr", "1a", 0, 0, 0], ["O", "2i", 0.5069, 0.6381, 0.5035], ["F", "2i", -0.0191, 0.1361, 0.7988], ["F", "2i", 0.4838, 0.7272, 0.8997]], "relaxed_in": "r²SCAN+rVV10", "starting_structure": "a calculated one from the Alexandria database"}, "values": {"gap_slope_with_pressure_meV_per_GPa": -0.5, "gap_slope_with_log_volume_eV": 0.01, "least_direct_gap_slope_with_log_volume_eV": -0.08, "log_moment_slope_with_log_volume": 0.03, "hydrostatic_bulk_modulus_GPa": 15.5}, "ground_state": {"method": "r²SCAN+rVV10", "program": "dft", "energy_above_hull_meV_per_atom": 63, "band_gap_eV": 0.16, "magnetic_order": "antiferromagnetic"}, "notes_on_the_results": {"notes": ["With 1% less and more volume (steps of 0.01 in ln V), and the shape and atoms relaxed, in the same magnetic order, the pressure changes by +0.16 and −0.15 GPa, which is a bulk modulus of 15.5 GPa. Each 1% of volume changes a by 0.07%, b by 0.40% and c by 0.54%, and the angles too.", "The r²SCAN+rVV10 gap changes by 0 meV when squeezed and by 0 meV when stretched, so dE/d ln V is 0.01 eV and dE/dP is −0.5 meV per GPa.", "The least direct gap changes by +1 meV when squeezed and by −1 meV when stretched, so its dE/d ln V is −0.08 eV and its dE/dP is 5.4 meV per GPa.", "The integral of the spin density's size, which is 0.61 μB per atom, changes by −0.03% when squeezed and by +0.03% when stretched, so d ln m/d ln V is 0.03.", "A slope of under 1 eV in the volume is within the method's error, so even its sign is unsure.", "The remaining notes are on the crystal's structure and ground state.", "The crystal's relaxation moved far from the starting structure.", "Another structure of this formula, one from Alexandria in space group P-1 too but with its atoms arranged differently, lies 5 meV per atom below the crystal."]}, "run_times": {"this_property": ["r²SCAN+rVV10 relaxation in a fixed cell, 11 runs (14 atoms, 224 k-points, spin-polarised): from 19 s (1 step) to 1.7 min (5 steps) on 16 vCPUs (Intel Xeon), summing to 8.0 min.", "r²SCAN+rVV10 single point with band energies, 3 runs (14 atoms, 224 k-points, spin-polarised): from 38 s (bands at 379 k-points) to 46 s (bands at 334 k-points) on 16 vCPUs (Intel Xeon), summing to 2.0 min.", "Together these used 2.7 vCPU-hours."]}}